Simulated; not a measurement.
{"formula": "CaCu2F8", "space_group": "I422", "property": "relaxed structure and formation energy", "method": {"name": "r²SCAN", "program": "dft", "known_error": "On oxides and halides in our tests, it missed measured formation enthalpies by 0.07 eV per atom and volumes by 1% on average. Its competing phases and elements may have used any of our builds. Put on one zero, their energies agreed within 0.13 meV per atom in nine of ten, but about one magnetic run in fifty ended in another state."}, "notes": ["A learned potential took the relaxation's first steps, and DFT finished it. No distortion of lower symmetry was looked for, except any that an order of spins or orbitals brings, so the crystal may be unstable against one.", "The hull is built from a list of measured and predicted phases of these elements, in the same method. Most of those were relaxed by a learned potential and then loosely by DFT, which in a few left the potential's cell as it was.", "In our tests the cohesive energies of 22 transition metals missed by 0.4 eV per atom on average, and a compound carries its elements' errors in proportion.", "The formation energy is relative to fcc Ca, fcc Cu and F₂ molecules.", "Our list of phases has no other structure of this formula, so none was compared.", "The relaxed crystal is itself among the listed phases, one from the Materials Project.", "In our tests on oxides and fluorides of Cu or Ag that is beyond divalent, the gap in r²SCAN was typically 45 to 65% narrower than HSE06's, which may itself be too wide."], "values": {"formation_energy_eV_per_atom": -2.292, "energy_above_hull_meV_per_atom": 75, "cohesive_energy_eV_per_atom": 3.83, "band_gap_eV": 1.76, "gap_is_direct": false, "least_direct_gap_eV": 1.9, "density_g_per_cm3": 3.65, "volume_Å3_per_atom": 13.19, "magnetic_order": "none", "dimensions_of_bonding": 3, "is_polar": false, "nearest_neighbours_Å": {"Cu–F": 1.75, "Ca–F": 2.35}, "neighbours": {"Ca": "8 F at 2.35 Å [CaF₈ square antiprism]", "Cu": "4 F at 1.75 Å [CuF₄ square]", "F": "1 Cu at 1.75 Å and 1 Ca at 2.35 Å"}, "shortest_distances_of_other_pairs_Å": {"Ca–Cu": 3.69, "Cu–Cu": 3.77}, "lowest_mixture_of_other_formulas": [{"formula": "CuF3", "space_group": "R-3c", "share_of_atoms": 0.727, "formation_energy_eV_per_atom": -1.662, "structure_is_from": "our own calculations"}, {"formula": "CaF2", "space_group": "Fm-3m", "share_of_atoms": 0.273, "formation_energy_eV_per_atom": -4.245, "structure_is_from": "the Materials Project"}], "energy_above_that_mixture_meV_per_atom": 75}, "structure": {"cell": {"a": 5.329, "c": 10.214}, "sites": [["Ca", "2a", 0, 0, 0], ["Cu", "4d", 0, 0.5, 0.25], ["F", "16k", 0.1606, 0.327, 0.8698]], "relaxed_in": "r²SCAN", "before_relaxation": {"source": "a calculated one from the Materials Project", "space_group": "I422", "cell": {"a": 5.309, "c": 10.216}, "sites": [["Ca", "2a", 0, 0, 0], ["Cu", "4d", 0, 0.5, 0.25], ["F", "16k", 0.1628, 0.3265, 0.87]]}}, "notes_on_the_results": {"notes": ["Through its 8 F, Ca shares corners with 8 Cu. Through its 4 F, Cu shares corners with 4 Ca.", "No moments survive from a start with parallel spins.", "The band gap is indirect, from the zone-boundary point k = (0, 0, 1) to the zone-boundary point k = (0.5, 0.5, 0). The least direct gap lies at the zone-boundary point k = (0.5, 0.5, 0). Here k is in the reciprocal axes of the conventional cell."]}, "run_times": {"relaxation_and_ground_state": ["The learned potential PET-MAD, first guess at the structure, which DFT may not use (11 atoms): 16 s on 4 vCPUs (AMD EPYC).", "r²SCAN single point, 2 runs (11 atoms): 8 s (245 k-points) and 10 s (75 k-points, spin-polarised) on 4 vCPUs (Intel Xeon 6975P-C).", "r²SCAN relaxation (11 atoms, 75 k-points, 5 steps): 10 s on 4 vCPUs (Intel Xeon 6975P-C).", "r²SCAN single point with band energies, 3 runs (11 atoms, 75 k-points): from 8 s (bands at 12 k-points) to 12 s (bands at 63 k-points) on 4 vCPUs, summing to 29 s.", "Together these used 4.9 vCPU-minutes."]}}